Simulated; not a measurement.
{"step": "Ir(CH2CHCH2)2* + O* → Ir(CH2CHCH2)(CH2CHCH)* + OH*", "face": "Ir(100)", "about": "Part of a network of reactions for the thermal atomic layer deposition of Ir on itself. The slab was cut from the crystal at rev-vdW-DF2's lattice (a = 3.859 Å), and is 7.7 Å thick, with its lowest 60% of atoms held. In rev-vdW-DF2 its surface energy is 22% above that of the lowest face that was tried, (111). In rev-vdW-DF2's tests of this slab with Cl, CO and an adatom, a finer k-mesh than the energies' moved an energy of adsorption by up to 0.009 eV (0.5%), a wider cell (where the site was the same) by 0.02 eV (0.9%), and more held layers by 0.06 eV (3.3%), where the percentages are of those energies' mean size. This face is as it was cut. A real clean Ir(100) takes on a denser, nearly hexagonal top layer, which many adsorbates undo, and which wasn't calculated.", "method": "Plane-wave PAW DFT in our DFT code. rev-vdW-DF2 made the structures and vibrations, from starts that learned potentials proposed, and r²SCAN+rVV10, optB88-vdW and RPBE are single points on those structures. optB88-vdW is close kin to rev-vdW-DF2, so their agreement shows little, and RPBE has no dispersion, so it binds large fragments too weakly. A star marks what is adsorbed. Each fragment is alone in its cell on a clean face, where a film that grows is crowded and rough. Energies are electronic, with no zero-point energy unless they say so. The slab is Ir80, with its lowest 48 atoms held, in a cell of 1.19 nm² by 25 Å, with a dipole correction. Its k-mesh is 2×2 shifted for structures and 3×3 shifted for energies, which are extrapolated from a Gaussian smearing of 0.2 eV. Each energy had a search for lower electronic states. rev-vdW-DF2's also tested for a magnet, and the other methods have spin only where it found one. Wavenumbers are with the slab held still, so by the reduced mass the stretch of a bond to one of its atoms is too low, by up to about half where that atom is much the lighter. Reactants and products are each at their lowest found, and apart, from runs that aren't among those timed here. Atoms count as bonded within 1.22 times the sum of their covalent radii plus 0.1 Å, and hollows of different stacking aren't told apart.", "search": "The learned potential PET-MAD began 18 scans and 40 guesses with the bonds half made, and refined the lowest, which it also tried at 24 other places. Another learned potential climbed from 32 copies of the lowest tops. DFT tried 2 of the lowest paths, and a lower one may exist. Moves between sites and conformers are taken to be faster than the step. One calculator jumped between all these structures, which is the likely cause of any warning on its trajectory's energy.", "known_errors": ["Against 15 barriers of small molecules on Ru, Rh, Ir and NiAl, derived from measurements (three are those of functionals that match molecular beams, one of them RPBE), the mean absolute error was 0.41 eV (46% of the mean size) in rev-vdW-DF2, 0.50 (55%) in r²SCAN+rVV10, 0.35 (39%) in optB88-vdW and 0.16 (18%) in RPBE. On average rev-vdW-DF2 put the 7 from the gas 0.56 eV (77%) too low, the 5 splittings on the surface 0.29 eV (31%) too low and the 3 recombinations 0.28 eV (22%) too high. In rev-vdW-DF2, 29 differences between them of over 0.2 eV (0.87 on average) were 58% off, and 86% had the right sign. So rev-vdW-DF2 missed our pass mark (0.2 eV and 25%, with differences under 50% off and 85% right in sign). RPBE met it. Trends between faces are barely tested. No measured case had a halogen, a precursor or a large ligand, or was on Mo or a silicide.", "In all 26 whole reactions that were checked against tabulated enthalpies (of metal halides, carbonyls and RuO₄), all four methods put the way from the gaseous precursor to the film too far uphill, by a mean 1.6 to 1.9 eV a molecule (47% to 57% of the mean size). Their spread doesn't show this error, and how it's shared among the steps is unknown.", "A random 162 steps were searched again on PET-MAD alone, about three times as hard and from another seed. In rev-vdW-DF2 its top was over 0.1 eV lower (about 14% of a typical barrier) in 24, and that much higher in 11. Only 10 of the lower ones were converged saddles that lead to the products, and those were at most 0.5 eV lower.", "As a test of the program alone, VASP made r²SCAN+rVV10 single points on the same structures for 1099 steps of smaller fragments without spin. Its barriers differed from our DFT code's by a mean 0.004 eV (0.6% of their mean size), and by at most 0.03."], "outcome": "The top is a saddle that was converged on DFT's forces, with a negative curvature along its mode. DFT relaxations from its two sides gave the structures before and after it. Those could stop at 0.05 eV/Å, so either may be a shelf and no true minimum.", "top_above_the_reactants_eV": {"rev-vdW-DF2": 0.79, "r²SCAN+rVV10": 0.77, "optB88-vdW": 0.94, "RPBE": 0.88, "range": "0.17 eV, 20% of their mean size (0.17 eV without RPBE)"}, "reaction_energy_eV": {"rev-vdW-DF2": -0.45, "r²SCAN+rVV10": -0.52, "optB88-vdW": -0.39, "RPBE": -0.59, "range": "0.20 eV, 41% of their mean size (0.13 eV without RPBE)", "signs": "agree"}, "rates": {"about": "By transition-state theory, at kT/h over the highest in free energy of the top and the two sides, with no tunnelling, diffusion or count of equivalent paths. Where two fragments meet, a constant is per site, and is to be multiplied by both coverages. The adsorbate's atoms vibrate harmonically on a rigid slab, with imaginary modes and those under 50 cm⁻¹ raised to that, which understates the entropy of what is loosely bound.", "°C": [200, 300, 400], "forward": {"rev-vdW-DF2_zero_point_change_to_the_top_eV": -0.18, "rev-vdW-DF2_prefactor_over_the_top_at_300_°C_per_s": "2.8e+12", "log10_rate_constant_per_s": {"rev-vdW-DF2": [5.9, 7.0, 7.9], "r²SCAN+rVV10": [6.1, 7.2, 8.0], "optB88-vdW": [4.4, 5.8, 6.8], "RPBE": [5.0, 6.3, 7.3], "range": [1.7, 1.4, 1.2], "range_without_RPBE": [1.7, 1.4, 1.2]}}, "backward": {"rev-vdW-DF2_zero_point_change_to_the_top_eV": -0.24, "rev-vdW-DF2_prefactor_over_the_top_at_300_°C_per_s": "2.2e+12", "log10_rate_constant_per_s": {"rev-vdW-DF2": [1.6, 3.5, 4.8], "r²SCAN+rVV10": [1.1, 3.1, 4.5], "optB88-vdW": [0.7, 2.7, 4.2], "RPBE": [-0.8, 1.5, 3.1], "range": [2.4, 2.0, 1.7], "range_without_RPBE": [0.9, 0.8, 0.6]}}}, "in_rev-vdW-DF2": {"apart": {"Ir(CH2CHCH2)2*": "Ir to 4 Ir; C to 1 Ir (×4)", "O*": "O to 2 Ir", "Ir(CH2CHCH2)(CH2CHCH)*": "Ir to 4 Ir; C to 1 Ir (×3)", "OH*": "O to 2 Ir"}, "along_the_path": {"before": {"eV_against_the_top_on_the_structures_mesh": -0.65, "parting_C10–H11_Å": 1.1, "forming_H11–O18_Å": 2.04, "bonded": "Ir to 4 Ir; C to 1 Ir (×2); C to 2 Ir; H to 1 Ir; O to 2 Ir"}, "top": {"eV_against_the_top_on_the_structures_mesh": 0.0, "parting_C10–H11_Å": 1.41, "forming_H11–O18_Å": 1.18, "bonded": "Ir to 4 Ir; C to 1 Ir (×2); C to 2 Ir; H to 1 Ir; O to 2 Ir"}, "after": {"eV_against_the_top_on_the_structures_mesh": -0.79, "parting_C10–H11_Å": 2.43, "forming_H11–O18_Å": 0.98, "bonded": "Ir to 4 Ir; C to 1 Ir (×2); C to 2 Ir; O to 2 Ir"}}, "at_the_top": {"bonds_to_the_slab_Å": {"Ir1–Ir(s)": [2.57, 2.61, 2.62, 2.69], "C5–Ir(s)": [2.22], "C7–Ir(s)": [2.14], "C10–Ir(s)": [2.04, 2.31], "H12–Ir(s)": [1.87], "O18–Ir(s)": [2.02, 2.05]}, "own_bonds_Å": {"Ir1–C2": 2.1, "C2–C5": 1.48, "C5–C7": 1.49, "C10–H12": 1.2, "Ir1–C13": 2.22, "C10–C13": 1.47, "Ir1–C15": 2.15, "C13–C15": 1.43, "H11–O18": 1.18}, "bader_charge_e": -0.74, "bader_charges_e": {"Ir1": 0.23, "C2": -0.12, "C5": -0.07, "C7": -0.12, "C10": -0.38, "C13": -0.06, "C15": -0.11, "O18": -0.87}, "work_function_eV": {"clean": 5.81, "with_it": 4.74}, "d_band_centre_of_the_bonded_atoms_when_clean_eV": -2.02, "largest_move_of_a_slab_atom_Å": 0.17, "wavenumbers_cm-1": "1248i 77 85 112 115 133 134 195 220 242 343 353 362 393 424 443 487 501 515 555 556 619 671 689 743 857 859 906 929 952 971 1012 1034 1047 1098 1154 1170 1178 1250 1276 1310 1353 1371 1380 1433 2040 2852 2918 2932 2984 2999 2999 3002 3093", "structure_Å": "Ir1 0.00 0.00 1.81; C2 1.25 -1.09 3.09; H3 0.59 -1.57 3.83; H4 1.93 -0.37 3.58; C5 1.95 -2.04 2.19; H6 3.05 -1.94 2.20; C7 1.50 -3.46 2.11; H8 0.49 -3.61 2.52; H9 2.22 -4.17 2.55; C10 -2.52 1.60 1.74; H11 -2.53 3.00 1.87; H12 -3.71 1.68 1.87; C13 -1.93 0.65 2.69; H14 -2.52 -0.24 2.94; C15 -0.83 0.98 3.53; H16 -0.70 0.43 4.47; H17 -0.45 2.01 3.54; O18 -2.69 4.12 1.52; Ir(s) -1.33 -1.31 0.04; Ir(s) -1.38 1.50 0.06; Ir(s) 1.48 -1.35 0.13; Ir(s) 1.37 1.42 0.08; Ir(s) 1.42 -4.01 0.04; Ir(s) -4.12 1.38 0.07; Ir(s) -4.11 4.20 0.08; Ir(s) -1.27 4.21 0.05"}}, "run_times": ["a search for a fragment's poses with the learned potential PET-MAD (97 atoms): 1,183 s on 16 vCPUs (Intel Xeon).", "a search for a step's saddles with the learned potential PET-MAD (98 atoms): 2,229 s on 16 vCPUs (AMD EPYC).", "rev-vdW-DF2 search for a saddle and its ends in our DFT code, with the learned potential PET-MAD choosing the steps (98 atoms): 1,186 s on 16 vCPUs (AMD EPYC).", "rev-vdW-DF2 relaxation of a slab in our DFT code (80 atoms): 58 s on 16 vCPUs (Intel Xeon).", "rev-vdW-DF2 single point on a slab in our DFT code, with a search for lower electronic states, 3 runs (80 to 98 atoms): 29 to 641 s each on 16 vCPUs (AMD EPYC).", "r²SCAN+rVV10 single point on a slab in our DFT code, with a search for lower electronic states, 2 runs (80 to 98 atoms): 193 to 243 s each on 16 vCPUs (AMD EPYC).", "optB88-vdW single point on a slab in our DFT code, with a search for lower electronic states, 2 runs (80 to 98 atoms): 49 to 157 s each on 16 vCPUs (AMD EPYC, Intel Xeon).", "RPBE single point on a slab in our DFT code, with a search for lower electronic states, 2 runs (80 to 98 atoms): 56 to 114 s each on 16 vCPUs (AMD EPYC).", "searches for saddles and their ends with a learned potential, and not DFT (98 atoms): 5 s on one shared H100.", "rev-vdW-DF2 force constants of an adsorbate by finite differences in our DFT code, 3 runs (98 atoms): 841 to 1,309 s each on 16 vCPUs (AMD EPYC, Intel Xeon)."]}